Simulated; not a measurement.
{"formula": "AlN", "crystal": "AlN", "space_group": "P6_3mc", "property": "how much a point defect lowers the lattice thermal conductivity", "of": {"defect": "As on Al's site", "site": "2b (0.3333, 0.6667, 0.0017)", "charge": -2, "unpaired_electrons": 0, "guest's_distance_from_that_site_in_r²SCAN_Å": 0.52, "masses_amu": {"As": 74.9, "Al": 27.0}, "1e20_per_cm3_as_percent_of_the_atoms": 0.1}, "series": ["Defects on Al's site in AlN, at a charge of −2, as scatterers of heat", "As on Al's site in AlN, at each charge, as a scatterer of heat", "As on Al's site in different crystals, at a charge of −2, as a scatterer of heat"], "method": {"programs": "VASP 6.6.1 for the forces, phono3py 4.13 for three-phonon scattering and the Boltzmann equation, FourPhonon 1.3 for four-phonon scattering, and our own scripts for the sum over the three lowest branches, isotope scattering (by Tamura's formula), relaxations, force constants and T-matrix", "steps": ["The defect's spin and starting structure were taken from a separate search of ours in VASP, among several structures. By that search's energies in r²SCAN, set against HSE06's band edges, this is its stable charge for Fermi levels from 4.64 to 5.6 eV above the valence-band top, in a gap of 5.6 eV.", "It was relaxed in r²SCAN in supercells of 72 and 192 sites, and from r²SCAN's structure in HSE06 and in PBEsol in 72, each at that method's own lattice constants, in a uniform background charge. Since one k-point can distort a defect in the small supercell, r²SCAN relaxed it there with 3 symmetric ones, and the force that one alone then leaves was taken out of the other two methods' relaxations. Its distances and stretching constants are given for the large supercell in r²SCAN, and for the small one in the other two.", "In each of those, force constants were calculated for the guest and its first neighbours, and for any far-moved or spin-bearing atoms and their neighbours, by moves of ±0.02 Å, with symmetry used for equivalent atoms. In r²SCAN's small supercell that was done for the nearest 19 atoms, out to about the second neighbours, and every method takes the outer ones' part from there. HSE06 and PBEsol take the change from the small supercell to the large one from r²SCAN. Further out, to about 9 Å, the change in the force constants comes from the defect's strain and the pure crystal's third-order constants.", "Each phonon's rate of scattering is the T-matrix's, which holds to all orders for one defect in an endless crystal (after Mingo and others, 2010). It's averaged over the defect's orientations, multiplied by the concentration, and added to the phonon's other rates. A rate that is given for a frequency is a weighted mean over the phonons within about 12% of it, each scaled to it as the fourth power (or within about 20% and as the square, for the pure crystal's). So near a sharp resonance it can be far from the rate at that very frequency. Mass and bonds interfere, so their separate parts don't add up to the whole. A resonance here is a frequency at which one scattering channel's phase shift rises through an odd multiple of π/2, where that channel scatters as strongly as it can. It may be sharp or very broad, and is counted only if the shift goes on by at least 0.1π before it falls back. The shifts are found with the crystal's spectrum smoothed over about 0.2% of its highest frequency, so a resonance that needs a sharper feature of that spectrum, such as a flat band's edge, isn't counted. In 200 tests on coarser grids of frequencies and wavevectors, 96% gave the same result within 3%. In the others the lowest resonance moved by up to 60%, or was found on only one grid.", "The pure crystal was relaxed in each method, at 0 K and with no thermal expansion. HSE06's was relaxed in r²SCAN with the hybrid's change in the forces and stress added, as found in a supercell of 72 atoms.", "Its harmonic force constants come from moving each atom by ±0.02 Å, in r²SCAN in a supercell of 192 atoms. HSE06's and PBEsol's are those, plus the method's own difference from r²SCAN in 72 atoms. Each supercell has one k-point, away from Γ, and a cutoff of 420 eV. The dipoles' long-range part has VASP's Born charges in PBEsol, and the electronic permittivity in r²SCAN from our DFT code. It's multiplied by 1.01 in HSE06 and 0.92 in PBEsol, as fitted to their distant force constants.", "Its third- and fourth-order constants were fitted to the forces in small, randomly shaken supercells, in r²SCAN and in PBEsol. HSE06 has no fit of its own. It takes r²SCAN's, with the third order multiplied by 0.99, the ratio of the two methods' cubic forces in one shaken supercell.", "The conductivity is the lattice's alone, with three-phonon, four-phonon and natural isotope scattering, and is a mean over directions unless one is named. Relaxation times were summed over a mesh of 10,625 wavevectors, except in the three lowest branches, which our own script summed over 6,000 distinct ones that crowd towards Γ. There the three- and four-phonon rates are interpolated, with the three-phonon ones near Γ calculated on meshes two and four times as fine. For longer waves than were calculated, both are taken to fall as the square of the frequency. What the full solution of the Boltzmann equation adds to the relaxation times' result was taken from a mesh of 2,025 wavevectors, and the tunnelling between branches was added."], "known_error": "This method missed our pass mark against measurements at 300 K. For 11 impurities that give few free carriers, r²SCAN's added thermal resistivity is typically off by a factor of 1.6, either way, where the mark was 1.5. The worst three are off by 2.5 to 3, and the conductivity itself typically by 22%. Of 21 pairs of their samples that differ clearly, 15 are in the right order. A twelfth impurity gave no result. It's much worse for dopants that give free carriers. For five in Si, 3C-SiC and GaN, the measured added resistivity is typically four times r²SCAN's, and can be far more, probably because the carriers' own scattering is left out. So these values aren't those of a crystal with that many free carriers. The change in the force constants is cut off beyond the nearest atoms, in every method alike. Against r²SCAN's own forces for a frozen sound wave, on ten dopants, that put the bonds' part of the scattering off by about 10% in the middle of the acoustic band, and by a typical factor of 1.5 (2.7 at worst) at the lowest frequencies tested, either way. Against published calculations of 12 defects, r²SCAN's added resistivity is within 40% for nine. For three shallow dopants it's about two to four times smaller than theirs, which we haven't explained."}, "results": {"r²SCAN": {"mean_conductivity_at_300_K_without_free_carriers_W_per_m_K": {"pure": 339, "1e17 per cm³": 337, "1e18 per cm³": 317, "1e19 per cm³": 225, "1e20 per cm³": 88.5, "1e21 per cm³": 26.1}, "defects_per_cm3_that_lower_it_by": {"a tenth": 1.7e+18, "half": 2.4e+19}, "with_1e20_defects_per_cm3": {"fall_at_300_K_percent": 74, "added_thermal_resistivity_at_300_K_m_K_per_kW": 8.3, "conductivity_at_300_K_with_part_of_the_scattering_W_per_m_K": {"the change of mass alone": 178, "the change of the bonds alone": 106}, "other_conductivities_W_per_m_K": {"across c, at 300 K": {"pure": 347, "with_defects": 86.7}, "along c, at 300 K": {"pure": 324, "with_defects": 92.3}, "at 200 K": {"pure": 724, "with_defects": 115}, "at 400 K": {"pure": 219, "with_defects": 74.4}, "at 600 K": {"pure": 129, "with_defects": 57.6}, "with boundaries that limit free paths to 20 nm, at 300 K": {"pure": 36.8, "with_defects": 23.7}, "with boundaries that limit free paths to 100 nm, at 300 K": {"pure": 103, "with_defects": 41.2}, "with boundaries that limit free paths to 1000 nm, at 300 K": {"pure": 227, "with_defects": 57.1}}, "below_which_half_of_the_heat_is_carried_by_relaxation_times_at_300_K": {"frequency_THz": {"pure": 5.4}, "free_path_nm": {"pure": 280}}, "mean_scattering_rates_of_phonons_at_300_K_per_ns": {"2 THz": {"by_the_defects": 5.8, "by_their_mass_alone": 0.43, "by_their_bonds_alone": 2.7, "in_the_pure_crystal": 3.2}, "3 THz": {"by_the_defects": 280, "by_their_mass_alone": 2.9, "by_their_bonds_alone": 31, "in_the_pure_crystal": 7.0}, "4 THz": {"by_the_defects": 120, "by_their_mass_alone": 15, "by_their_bonds_alone": 200, "in_the_pure_crystal": 13}, "6 THz": {"by_the_defects": 220, "by_their_mass_alone": 170, "by_their_bonds_alone": 160, "in_the_pure_crystal": 32}, "8 THz": {"by_the_defects": 200, "by_their_mass_alone": 60, "by_their_bonds_alone": 190, "in_the_pure_crystal": 63}, "12 THz": {"by_the_defects": 190, "by_their_mass_alone": 56, "by_their_bonds_alone": 180, "in_the_pure_crystal": 150}}}, "lowest_resonance": {"frequency_THz": 2.9}, "the_guest's_neighbours": [{"to": "2 N", "stretching_constant_eV_per_Å2": 7.2}, {"to": "1 N", "distance_Å": 2.5, "stretching_constant_eV_per_Å2": 1.2}, {"to": "1 N", "distance_Å": 2.85, "stretching_constant_eV_per_Å2": 2.4}], "Al's_neighbours_in_the_pure_crystal": [{"to": "3 N", "distance_Å": 1.89, "stretching_constant_eV_per_Å2": 9.0}, {"to": "1 N", "distance_Å": 1.9, "stretching_constant_eV_per_Å2": 8.2}], "principal_stiffnesses_against_moving_that_atom_alone_eV_per_Å2": {"As": [12.6, 13.6, 14.6], "Al in the pure crystal": [20.8, 23.0, 23.0]}}, "HSE06": {"mean_conductivity_at_300_K_without_free_carriers_W_per_m_K": {"pure": 334, "1e17 per cm³": 332, "1e18 per cm³": 313, "1e19 per cm³": 222, "1e20 per cm³": 87.7, "1e21 per cm³": 25.6}, "defects_per_cm3_that_lower_it_by": {"a tenth": 1.7e+18, "half": 2.4e+19}, "with_1e20_defects_per_cm3": {"fall_at_300_K_percent": 74, "added_thermal_resistivity_at_300_K_m_K_per_kW": 8.4, "conductivity_at_300_K_with_part_of_the_scattering_W_per_m_K": {"the change of mass alone": 177, "the change of the bonds alone": 105}, "other_conductivities_W_per_m_K": {"across c, at 300 K": {"pure": 342, "with_defects": 85.5}, "along c, at 300 K": {"pure": 320, "with_defects": 91.9}, "at 200 K": {"pure": 712, "with_defects": 113}, "at 400 K": {"pure": 216, "with_defects": 73.8}, "at 600 K": {"pure": 127, "with_defects": 57.2}, "with boundaries that limit free paths to 20 nm, at 300 K": {"pure": 36.8, "with_defects": 23.8}, "with boundaries that limit free paths to 100 nm, at 300 K": {"pure": 102, "with_defects": 41.2}, "with boundaries that limit free paths to 1000 nm, at 300 K": {"pure": 224, "with_defects": 56.8}}, "below_which_half_of_the_heat_is_carried_by_relaxation_times_at_300_K": {"frequency_THz": {"pure": 5.3}, "free_path_nm": {"pure": 280}}, "mean_scattering_rates_of_phonons_at_300_K_per_ns": {"2 THz": {"by_the_defects": 6.8, "by_their_mass_alone": 0.44, "by_their_bonds_alone": 3.0, "in_the_pure_crystal": 3.3}, "3 THz": {"by_the_defects": 250, "by_their_mass_alone": 2.9, "by_their_bonds_alone": 39, "in_the_pure_crystal": 7.1}, "4 THz": {"by_the_defects": 120, "by_their_mass_alone": 15, "by_their_bonds_alone": 190, "in_the_pure_crystal": 14}, "6 THz": {"by_the_defects": 220, "by_their_mass_alone": 170, "by_their_bonds_alone": 170, "in_the_pure_crystal": 32}, "8 THz": {"by_the_defects": 200, "by_their_mass_alone": 60, "by_their_bonds_alone": 190, "in_the_pure_crystal": 65}, "12 THz": {"by_the_defects": 190, "by_their_mass_alone": 56, "by_their_bonds_alone": 170, "in_the_pure_crystal": 150}}}, "lowest_resonance": {"frequency_THz": 2.8}, "the_guest's_neighbours": [{"to": "2 N", "distance_Å": 1.98, "stretching_constant_eV_per_Å2": 9.1}, {"to": "1 N", "distance_Å": 2.52, "stretching_constant_eV_per_Å2": 1.2}, {"to": "1 N", "distance_Å": 2.83, "stretching_constant_eV_per_Å2": 2.5}], "Al's_neighbours_in_the_pure_crystal": [{"to": "3 N", "distance_Å": 1.89, "stretching_constant_eV_per_Å2": 8.8}, {"to": "1 N", "distance_Å": 1.9, "stretching_constant_eV_per_Å2": 7.9}], "principal_stiffnesses_against_moving_that_atom_alone_eV_per_Å2": {"As": [13.9, 13.9, 15.1], "Al in the pure crystal": [20.6, 22.8, 22.8]}}, "PBEsol": {"mean_conductivity_at_300_K_without_free_carriers_W_per_m_K": {"pure": 308, "1e17 per cm³": 306, "1e18 per cm³": 288, "1e19 per cm³": 204, "1e20 per cm³": 79.2, "1e21 per cm³": 23.0}, "defects_per_cm3_that_lower_it_by": {"a tenth": 1.7e+18, "half": 2.3e+19}, "with_1e20_defects_per_cm3": {"fall_at_300_K_percent": 74, "added_thermal_resistivity_at_300_K_m_K_per_kW": 9.4, "conductivity_at_300_K_with_part_of_the_scattering_W_per_m_K": {"the change of mass alone": 163, "the change of the bonds alone": 93.5}, "other_conductivities_W_per_m_K": {"across c, at 300 K": {"pure": 314, "with_defects": 76.8}, "along c, at 300 K": {"pure": 297, "with_defects": 84.0}, "at 200 K": {"pure": 644, "with_defects": 100}, "at 400 K": {"pure": 201, "with_defects": 67.1}, "at 600 K": {"pure": 118, "with_defects": 52.3}, "with boundaries that limit free paths to 20 nm, at 300 K": {"pure": 35.5, "with_defects": 22.9}, "with boundaries that limit free paths to 100 nm, at 300 K": {"pure": 97.6, "with_defects": 39.3}, "with boundaries that limit free paths to 1000 nm, at 300 K": {"pure": 211, "with_defects": 53.5}}, "below_which_half_of_the_heat_is_carried_by_relaxation_times_at_300_K": {"frequency_THz": {"pure": 5.2}, "free_path_nm": {"pure": 260}}, "mean_scattering_rates_of_phonons_at_300_K_per_ns": {"2 THz": {"by_the_defects": 11, "by_their_mass_alone": 0.51, "by_their_bonds_alone": 4.2, "in_the_pure_crystal": 3.7}, "3 THz": {"by_the_defects": 130, "by_their_mass_alone": 3.6, "by_their_bonds_alone": 75, "in_the_pure_crystal": 7.8}, "4 THz": {"by_the_defects": 160, "by_their_mass_alone": 20, "by_their_bonds_alone": 140, "in_the_pure_crystal": 15}, "6 THz": {"by_the_defects": 220, "by_their_mass_alone": 150, "by_their_bonds_alone": 190, "in_the_pure_crystal": 36}, "8 THz": {"by_the_defects": 200, "by_their_mass_alone": 60, "by_their_bonds_alone": 190, "in_the_pure_crystal": 70}, "12 THz": {"by_the_defects": 170, "by_their_mass_alone": 51, "by_their_bonds_alone": 160, "in_the_pure_crystal": 180}}}, "lowest_resonance": {"frequency_THz": 2.6}, "the_guest's_neighbours": [{"to": "2 N"}, {"to": "1 N", "distance_Å": 2.48, "stretching_constant_eV_per_Å2": 1.2}, {"to": "1 N", "distance_Å": 2.82, "stretching_constant_eV_per_Å2": 2.1}], "Al's_neighbours_in_the_pure_crystal": [{"to": "3 N", "distance_Å": 1.89, "stretching_constant_eV_per_Å2": 8.8}, {"to": "1 N", "distance_Å": 1.9, "stretching_constant_eV_per_Å2": 7.9}], "principal_stiffnesses_against_moving_that_atom_alone_eV_per_Å2": {"As": [12.1, 12.5, 13.4], "Al in the pure crystal": [19.6, 21.8, 21.8]}}}, "structure": {"host": {"cell_in_Å": {"r²SCAN": {"a": 3.105, "c": 4.976}, "HSE06": {"a": 3.104, "c": 4.975}, "PBEsol": {"a": 3.113, "c": 4.982}}, "sites_in_r²SCAN": [["Al", "2b", 0.3333, 0.6667, 0.0017], ["N", "2b", 0.3333, 0.6667, 0.3833]], "starting_structure": "a measured one from the Crystallography Open Database"}, "the_guest's_place_in_r²SCAN_as_fractions_of_the_cell": [0.506, 0.753, 0.046], "nearby_atoms_in_r²SCAN_in_Å_from_the_guest_with_x_along_a_and_y_in_the_plane_of_a_and_b": [["As", 0.0, 0.0, 0.0], ["N", 1.28, -1.22, -0.97], ["N", -0.42, 1.72, -0.97], ["N", -0.4, -0.23, 2.46], ["Al", 2.63, -0.19, -0.18], ["Al", 1.15, 2.37, -0.18], ["N", -2.31, -1.33, -1.0], ["Al", 1.2, -1.12, 2.39], ["Al", -0.38, 1.6, 2.39], ["Al", -1.97, 2.44, -0.24], ["Al", 1.13, -2.92, -0.24], ["Al", 1.13, -1.14, -2.8], ["Al", -0.42, 1.55, -2.8], ["N", 2.73, -0.24, 1.74], ["N", 1.16, 2.49, 1.74], ["Al", -1.97, -1.14, 2.33], ["N", 2.74, 1.58, -0.84]]}, "notes": {"on all the methods": ["These values are for this defect alone, spread at random, with no clusters or precipitates. The higher concentrations may be far more than the crystal can dissolve.", "A charged defect comes with free carriers or with other defects that balance its charge, and their own scattering is left out, as is any heat that carriers conduct. For a shallow dopant, the free carriers can scatter more than the dopant does.", "The charge's pull on the ions is included only within the supercell. In 16 tests in r²SCAN, carrying it on to 11 Å by Coulomb's law typically raised the added resistivity by about 10% (from −4 to +21%), so it's probably a little low here, unless other charges screen that pull. The rates at the lowest frequencies typically rose by half, and at most nearly threefold, while some others fell. In 56 more tests it moved the lowest resonance by over 10% in about a tenth, and at most by a factor of two.", "In r²SCAN the guest has moved 0.5 Å off the site of the Al that it replaces, so it isn't a plain substitution.", "Spin–orbit coupling is left out.", "In r²SCAN, the added resistivity at 1e20 per cm³ changes by 2.3% without the finest mesh of wavevectors, by relaxation times, and by 5.6% if the second neighbours' own force constants come from the strain alone.", "In the small supercell, one k-point leaves a force of up to 0.11 eV/Å in r²SCAN on the structure that was relaxed with several. So the defect feels its periodic images strongly there, and the other methods' differences from r²SCAN are less sure.", "The pure crystal's own force constants and scattering rates were calculated once beforehand, in 203 core-hours, which the runs below leave out.", "VASP prints its BRMIX warning once in a charged cell's first, rough run, since that starts from neutral atoms' density. That one is harmless."]}, "run_times": ["r²SCAN relaxation in VASP, 2 runs (72 to 192 atoms): 792 to 1,188 s each on 32 vCPUs (AMD EPYC).", "r²SCAN relaxation in VASP (72 atoms): 60 s on 16 vCPUs (Intel Xeon).", "r²SCAN force constants in VASP, 2 runs (72 atoms): 263 to 2,372 s each on 16 vCPUs (AMD EPYC).", "the change in the force constants, and the supercell's stability, 4 runs: 1 to 2 s each on 4 vCPUs (AMD EPYC).", "r²SCAN force constants in VASP, 5 runs (192 atoms): 1,278 to 2,395 s each on 32 vCPUs (AMD EPYC, Intel Xeon).", "the T-matrix, and the Boltzmann equation in phono3py, 3 runs: 185 to 301 s each on 16 vCPUs (AMD EPYC, Intel Xeon).", "the scattering's phase shifts, for any resonances, 3 runs: 71 to 86 s each on 16 vCPUs (AMD EPYC, Intel Xeon).", "HSE06 relaxation in VASP (72 atoms): 413 s on 16 vCPUs (AMD EPYC).", "HSE06 force constants in VASP, 2 runs (72 atoms): 1,296 to 2,539 s each on 16 vCPUs (AMD EPYC, Intel Xeon).", "PBEsol relaxation in VASP (72 atoms): 69 s on 16 vCPUs (Intel Xeon).", "PBEsol force constants in VASP (72 atoms): 789 s on 16 vCPUs (AMD EPYC)."]}